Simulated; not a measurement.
{"formula": "Zr2CoAl3", "space_group": "R-3m", "property": "relaxed structure and formation energy", "method": {"name": "r²SCAN", "program": "dft", "known_error": "On magnetic metals in our tests, it missed measured formation enthalpies by 0.08 eV per atom and volumes by 2% on average. Its competing phases and elements may have used any of our builds. Put on one zero, their energies agreed within 0.13 meV per atom in nine of ten, but about one magnetic run in fifty ended in another state."}, "notes": ["A learned potential took the relaxation's first steps, and DFT finished it. No distortion of lower symmetry was looked for, except any that an order of spins or orbitals brings, so the crystal may be unstable against one.", "The hull is built from a list of measured and predicted phases of these elements, in the same method. Most of those were relaxed by a learned potential and then loosely by DFT, which in a few left the potential's cell as it was.", "In our tests the cohesive energies of 22 transition metals missed by 0.4 eV per atom on average, and a compound carries its elements' errors in proportion.", "The states at the Fermi level are averaged over about 0.1 eV.", "The formation energy is relative to ω-Zr (lower in r²SCAN than its usual form), ferromagnetic fcc Co (lower in r²SCAN than its usual form) and fcc Al.", "The relaxed crystal is itself among the listed phases, one from the Materials Project.", "r²SCAN puts the magnetic metals Cr, Fe and Co too low in energy beside many of their compounds, so one that has been made can seem unstable, most of all where that element is among its competing phases. In our tests, the formation energies of CoSb, Co₂P, Zr₂Co, HfCo₂, FeGe, FeSi and Cr₃Si lay about 0.1 to 0.2 eV per atom above measured ones, but those of Pt's alloys with Cr or Fe (CrPt₃, FePt, FePt₃ and Fe₃Pt) lay about as far below.", "A non-collinear magnetic order, of which none was calculated, may be lower.", "r²SCAN can give a metal moments that are too large, or that the real one lacks, and can choose the wrong order."], "values": {"formation_energy_eV_per_atom": -0.549, "energy_above_hull_meV_per_atom": 16, "cohesive_energy_eV_per_atom": 5.03, "band_gap_eV": 0.0, "states_at_fermi_level_per_eV_per_atom": 0.54, "unenhanced_sommerfeld_coefficient_mJ_per_K2_per_mol_of_atoms": 1.28, "density_g_per_cm3": 5.34, "volume_Å3_per_atom": 16.7, "magnetic_order": "antiferromagnetic", "kind_of_order_is_decided_in_this_method": true, "net_moment_μB_per_formula_unit": 0.0, "dimensions_of_bonding": 3, "is_polar": false, "nearest_neighbours_Å": {"Co–Al": 2.59, "Zr–Al": 3.01}, "neighbours": {"Zr": "9 Al (3 at 3.01 and 6 at 3.07 Å), 3 Co at 3.07 Å and 4 Zr (3 at 3.19 and 1 at 3.20 Å)", "Co": "6 Al at 2.59 Å and 6 Zr at 3.07 Å [icosahedron]", "Al": "2 Co at 2.59 Å, 4 Al at 2.62 Å and 6 Zr (2 at 3.01 and 4 at 3.07 Å) [icosahedron]"}, "lowest_mixture_of_other_formulas": [{"formula": "ZrAl2", "space_group": "P6_3/mmc", "share_of_atoms": 0.45, "formation_energy_eV_per_atom": -0.607, "structure_is_from": "the Materials Project"}, {"formula": "Co2ZrAl", "space_group": "Fm-3m", "share_of_atoms": 0.333, "formation_energy_eV_per_atom": -0.513, "structure_is_from": "the Materials Project"}, {"formula": "Zr6Al7", "space_group": "R-3m", "share_of_atoms": 0.217, "formation_energy_eV_per_atom": -0.558, "structure_is_by_analogy": true}], "energy_above_that_mixture_meV_per_atom": 16}, "structure": {"cell": {"a": 5.247, "c": 12.611}, "sites": [["Zr", "6c", 0, 0, 0.3733], ["Co", "3a", 0, 0, 0], ["Al", "9d", 0.5, 0, 0.5]], "relaxed_in": "r²SCAN", "before_relaxation": {"source": "a calculated one from the Materials Project", "space_group": "R-3m", "cell": {"a": 5.25, "c": 12.589}, "sites": [["Zr", "6c", 0, 0, 0.3731], ["Co", "3a", 0, 0, 0], ["Al", "9d", 0.5, 0, 0.5]]}}, "notes_on_the_results": {"notes": ["Another structure of this formula, one from Alexandria in space group P6_3/mmc, lies 12 meV per atom below the crystal. That structure has a formation energy of −0.562 eV per atom and 16.6 Å³ per atom, and is listed with 12 atoms in its primitive cell. On its own mesh of k-points, that structure's gap is zero in r²SCAN."]}, "run_times": {"relaxation_and_ground_state": ["r²SCAN single point, 11 runs: from 3 s (6 atoms, 7×7×7 k-mesh, light settings) to 1.9 min (24 atoms, 256 k-points, spin-polarised) on 4 vCPUs, summing to 4.8 min.", "r²SCAN single point, 3 runs (spin-polarised, light settings): from 6 s (12 atoms, 200 k-points) to 17 s (24 atoms, 108 k-points) on 16 vCPUs (AMD EPYC), summing to 30 s.", "r²SCAN single point, 2 runs (24 atoms, spin-polarised, light settings): 3 s (128 k-points) and 3 s (100 k-points) on one H100 GPU.", "r²SCAN relaxation, 3 runs (spin-polarised): from 24 s (6 atoms, 432 k-points, 7 steps) to 51 s (12 atoms, 192 k-points, 5 steps) on 4 vCPUs, summing to 1.9 min.", "r²SCAN relaxation (24 atoms, 100 k-points, spin-polarised, 5 steps): 18 s on 16 vCPUs (AMD EPYC).", "r²SCAN single point with band energies (12 atoms, 512 k-points, bands at 315 k-points, spin-polarised): 47 s on 16 vCPUs (AMD EPYC).", "Together these used 52 vCPU-minutes and 6 s of an H100."]}}